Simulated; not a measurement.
{"material": "amorphous Ti₇₂Si₂₈ oxide", "nominal_atomic_percent": {"O": 66.67, "Si": 9.33, "Ti": 24.0}, "how_its_cells_were_made": "The learned potential PET-MAD-S 1.6 cooled 6 melts of about 100 atoms (starting temperature 3200 to 3700 K) at 71 to 81 K/ps, with its pressure corrected to DFT's, to 45% of their starting temperature, and then to 300 K in a few ps. VASP, in r²SCAN+rVV10 without spin, then relaxed each glass's atoms and volume at 0 K. Springs kept the hot anions from pairing. So fast a quench leaves more disorder than a real glass has, and the composition may really crystallise or unmix.", "cell": "Number 6 of 6. One cell's values scatter about the glass's.", "atoms_in_the_cell": {"O": 66, "Si": 9, "Ti": 24}, "structure": {"method": "A learned potential's quench, last relaxed in r²SCAN+rVV10 by our DFT code.", "cubic_cell_side_angstrom": 10.662, "positions_angstrom": {"O": [[0.81, 10.35, 0.64], [5.25, 9.9, 4.37], [5.55, 2.49, 4.92], [5.97, 3.79, 2.27], [3.35, 3.19, 6.27], [10.58, 4.47, 9.53], [0.75, 1.92, 5.45], [1.5, 2.81, 7.91], [4.75, 5.94, 6.7], [3.17, 10.48, 8.35], [0.6, 10.11, 4.55], [5.21, 8.85, 1.93], [3.61, 4.14, 9.16], [8.14, 2.63, 5.47], [1.27, 8.79, 9.23], [1.23, 7.34, 3.92], [2.37, 1.95, 10.48], [4.32, 5.42, 0.75], [8.21, 5.52, 9.69], [4.84, 1.69, 8.61], [5.86, 3.64, 10.32], [10.16, 3.76, 6.56], [5.62, 5.99, 9.21], [0.85, 3.95, 4.03], [2.34, 8.28, 7.01], [7.51, 7.54, 8.2], [6.28, 6.28, 2.98], [1.24, 5.6, 1.94], [5.17, 8.75, 7.08], [4.17, 4.86, 4.23], [8.4, 5.83, 6.16], [8.47, 9.09, 6.22], [6.6, 4.64, 5.08], [8.84, 7.4, 3.91], [5.92, 0.34, 6.47], [9.84, 9.6, 2.68], [2.8, 9.58, 3.09], [9.32, 9.56, 9.9], [1.59, 1.14, 2.28], [5.39, 9.62, 9.71], [7.53, 10.3, 1.01], [3.72, 7.66, 5.06], [6.22, 3.67, 7.39], [7.45, 2.13, 0.05], [9.47, 1.64, 3.58], [6.36, 7.61, 5.28], [2.88, 3.61, 2.24], [7.31, 0.71, 8.75], [10.1, 6.67, 8.23], [0.87, 10.5, 7.15], [10.2, 1.61, 9.51], [7.88, 10.08, 4.14], [9.47, 1.1, 1.15], [7.02, 7.52, 0.18], [3.44, 6.94, 2.57], [8.39, 3.14, 8.27], [1.72, 5.47, 6.22], [3.98, 1.34, 3.35], [8.59, 4.37, 3.68], [10.2, 6.92, 0.13], [10.52, 7.86, 5.94], [1.28, 8.22, 1.53], [4.91, 1.67, 0.92], [2.91, 0.41, 5.65], [7.05, 1.76, 2.52], [0.37, 3.24, 1.46]], "Si": [[9.8, 5.9, 9.64], [4.8, 4.86, 10.01], [6.26, 2.57, 1.13], [7.06, 6.66, 9.47], [1.8, 7.0, 2.45], [1.91, 9.52, 7.95], [4.94, 7.43, 6.13], [1.32, 4.08, 2.45], [1.29, 0.4, 5.67]], "Ti": [[4.82, 4.32, 5.81], [3.09, 2.44, 8.89], [1.63, 7.21, 5.72], [0.14, 8.68, 10.57], [3.31, 1.89, 1.81], [1.61, 3.66, 6.11], [4.18, 8.59, 3.4], [8.6, 0.54, 10.12], [6.7, 9.52, 5.62], [7.88, 4.03, 6.65], [1.09, 9.99, 2.49], [7.69, 6.01, 4.16], [9.55, 8.93, 4.56], [4.54, 0.87, 4.97], [6.64, 2.45, 8.9], [5.02, 10.4, 8.16], [4.78, 5.37, 2.55], [8.47, 0.31, 2.55], [6.99, 3.03, 3.92], [10.3, 3.13, 8.39], [6.25, 9.09, 0.55], [0.5, 1.61, 0.6], [8.95, 7.36, 7.04], [9.88, 2.97, 4.58]]}}, "density": {"method": "The volume that VASP's r²SCAN+rVV10 gave after the learned potential's quench.", "known_error": "It was 4% from the measured density (root mean square) in 45 oxide glasses and dense films.", "g_per_cm3": 3.37}, "thermal_conductivity": {"method": "Calculated by the harmonic theory of Allen and Feldman, in r²SCAN+rVV10 without spin, by our plane-wave PAW DFT code. That relaxed the cell's atoms again at its volume, to 0.003 eV/Å, and found its force constants by perturbation theory, at 500 eV and Γ. They were interpolated to 4×4×4 wavevectors, with the long-ranged forces of the Born charges. A mode's diffusivity sums its couplings to the others by the heat flux, and we gave that sum's delta function a Gaussian's standard deviation of 1.3 meV, which is four spacings of the lower half of the modes. The modes have Bose–Einstein statistics, and the structure is frozen at every temperature. Anharmonicity, the long free paths of sound waves, any electrons' heat and a film's interfaces are left out.", "known_error": "It usually reads low, and it failed its check on films. For about 55 bulk oxide glasses at room temperature, it gave a median 0.8 of the measured value, and 0.65 to 1.1 for eight in ten. About a quarter of those were measured as diffusivities, which we multiplied by our own heat capacities. For 19 oxide and nitride films the median was 0.8 too, but that range was 0.5 to 1.6, and it predicted the changes between one laboratory's films no better than assuming none. In–Zn and In–Ga–Zn oxides read 0.45 to 0.75, and no oxide of Hf or Zr could be checked. Other temperatures are nearly unchecked, and the cold values can be much lower still, as Si₃N₄'s was at 100 K.", "at_300_k_w_per_m_k": 1.07, "along_x_y_and_z_at_300_k_w_per_m_k": [1.09, 1.04, 1.07], "by_temperature_w_per_m_k": {"100 K": 0.488, "150 K": 0.706, "200 K": 0.865, "250 K": 0.981, "300 K": 1.07, "400 K": 1.18, "500 K": 1.25, "600 K": 1.29}}, "dielectric_response": {"method": "Perturbation theory in r²SCAN+rVV10 by our DFT code, on a shifted 2×2×2 mesh, with the ions' part from the harmonic modes at Γ. One soft mode can dominate that part in a cell.", "known_error": "These weren't themselves checked against measurements. In 356 oxide cells both constants were a median 2% above those of a method in VASP, whose static constant erred by about 25% against measured oxides. That one was 1.6 to 1.8 times too high for five of nine films with much La or Zr, and only 0.4 to 0.6 of the four highest measured constants, those of Nb₂O₅, SrTa₂O₆, LaLuO₃ and a bismuth borate.", "electronic_dielectric_constant": 4.35, "static_dielectric_constant": 18.1, "mean_born_charges_e": {"O": -2.35, "Si": 3.91, "Ti": 5.0}}, "run_times": ["r²SCAN+rVV10 relaxation, perturbation theory with a field and Allen–Feldman sums in our DFT code (99 atoms): 503 s on 16 vCPUs (AMD EPYC)."]}